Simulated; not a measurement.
{"material": "amorphous Si₆₇B₃₃ oxynitride with 18% N", "nominal_atomic_percent": {"B": 12.3, "N": 11.29, "O": 51.44, "Si": 24.97}, "how_its_cells_were_made": "The learned potential PET-MAD-S 1.6 cooled 6 melts of about 102 atoms (starting temperature 4300 to 4500 K) at 120 K/ps, with its pressure corrected to DFT's, to 45% of their starting temperature, and then to 300 K in a few ps. VASP, in r²SCAN+rVV10 without spin, then relaxed each glass's atoms and volume at 0 K. Springs kept the hot anions from pairing. So fast a quench leaves more disorder than a real glass has, and the composition may really crystallise or unmix.", "caution": "Some of these results are doubtful; see the notes after them.", "cell": "Number 4 of 6. One cell's values scatter about the glass's.", "atoms_in_the_cell": {"B": 12, "N": 12, "O": 52, "Si": 26}, "structure": {"method": "A learned potential's quench, last relaxed in r²SCAN+rVV10 by our DFT code.", "cubic_cell_side_angstrom": 11.083, "positions_angstrom": {"B": [[7.24, 3.63, 4.83], [1.54, 6.62, 0.4], [4.46, 0.26, 10.91], [10.98, 7.89, 1.85], [5.84, 2.75, 6.67], [2.2, 10.16, 10.82], [9.48, 9.8, 2.93], [5.5, 0.4, 7.33], [1.2, 3.01, 7.72], [7.02, 9.44, 3.59], [6.92, 2.1, 2.87], [0.5, 9.57, 10.45]], "N": [[4.43, 3.06, 6.37], [6.61, 3.89, 6.13], [6.18, 8.66, 4.56], [2.84, 7.41, 0.57], [6.3, 1.61, 7.45], [1.78, 9.17, 9.83], [10.19, 9.35, 10.13], [6.77, 1.68, 1.56], [10.01, 8.97, 1.83], [1.63, 6.26, 9.95], [7.0, 2.43, 4.1], [6.03, 10.14, 7.04]], "O": [[1.33, 10.77, 4.07], [6.62, 8.28, 9.14], [0.98, 3.61, 10.35], [7.4, 10.9, 9.09], [1.49, 5.25, 1.16], [5.55, 3.58, 11.0], [8.91, 1.6, 7.74], [4.52, 8.03, 6.43], [7.84, 8.47, 0.32], [11.06, 4.91, 4.1], [9.27, 6.8, 4.34], [0.24, 2.18, 4.01], [5.06, 5.84, 4.83], [1.79, 9.46, 6.23], [8.37, 10.81, 0.78], [4.44, 7.59, 2.85], [2.16, 3.86, 3.22], [7.95, 3.89, 0.83], [5.71, 10.86, 0.13], [4.07, 5.36, 1.79], [0.98, 10.53, 0.28], [2.28, 7.04, 7.24], [11.08, 8.29, 7.76], [7.66, 6.11, 10.52], [8.0, 4.59, 4.22], [3.4, 4.08, 9.65], [6.43, 10.23, 2.61], [3.97, 7.59, 9.04], [8.93, 5.93, 1.95], [3.17, 3.07, 0.98], [2.43, 1.1, 5.73], [3.43, 10.53, 0.11], [4.25, 1.47, 10.3], [8.37, 9.39, 3.64], [10.74, 10.89, 8.08], [8.65, 9.15, 7.75], [4.16, 0.53, 7.42], [7.52, 2.21, 9.94], [0.5, 7.15, 5.51], [2.28, 2.22, 8.02], [5.51, 7.26, 0.38], [3.98, 10.2, 5.04], [4.55, 5.6, 7.34], [0.36, 7.38, 0.67], [10.33, 0.5, 5.66], [0.4, 7.34, 3.0], [10.01, 11.03, 3.18], [6.83, 6.62, 3.08], [10.98, 3.44, 1.83], [1.32, 4.36, 7.93], [0.09, 2.45, 7.22], [10.06, 5.05, 10.95]], "Si": [[2.42, 10.61, 5.27], [7.57, 1.36, 8.56], [3.87, 7.06, 7.51], [6.84, 11.06, 1.27], [2.62, 7.67, 9.95], [9.15, 9.4, 0.41], [7.15, 9.54, 8.23], [5.57, 7.15, 3.94], [8.24, 5.95, 3.43], [10.86, 6.53, 4.25], [2.82, 4.38, 1.85], [5.18, 9.33, 5.76], [3.34, 1.83, 6.87], [0.54, 3.6, 3.34], [6.94, 2.81, 0.23], [4.06, 3.04, 10.69], [10.12, 9.41, 8.4], [11.05, 0.6, 4.21], [0.21, 4.27, 0.5], [8.6, 5.31, 0.49], [1.87, 4.68, 9.42], [6.83, 7.52, 10.59], [1.14, 8.03, 6.67], [10.32, 1.08, 7.17], [5.09, 4.73, 6.07], [4.23, 6.97, 1.36]]}}, "density": {"method": "The volume that VASP's r²SCAN+rVV10 gave after the learned potential's quench.", "known_error": "It was 4% from the measured density (root mean square) in 45 oxide glasses and dense films.", "g_per_cm3": 2.27}, "thermal_conductivity": {"method": "Calculated by the harmonic theory of Allen and Feldman, in r²SCAN+rVV10 without spin, by our plane-wave PAW DFT code. That relaxed the cell's atoms again at its volume, to 0.003 eV/Å, and found its force constants by perturbation theory, at 500 eV and Γ. They were interpolated to 4×4×4 wavevectors, with the long-ranged forces of the Born charges. A mode's diffusivity sums its couplings to the others by the heat flux, and we gave that sum's delta function a Gaussian's standard deviation of 1.7 meV, which is four spacings of the lower half of the modes. The modes have Bose–Einstein statistics, and the structure is frozen at every temperature. Anharmonicity, the long free paths of sound waves, any electrons' heat and a film's interfaces are left out.", "known_error": "It usually reads low, and it failed its check on films. For about 55 bulk oxide glasses at room temperature, it gave a median 0.8 of the measured value, and 0.65 to 1.1 for eight in ten. About a quarter of those were measured as diffusivities, which we multiplied by our own heat capacities. For 19 oxide and nitride films the median was 0.8 too, but that range was 0.5 to 1.6, and it predicted the changes between one laboratory's films no better than assuming none. In–Zn and In–Ga–Zn oxides read 0.45 to 0.75, and no oxide of Hf or Zr could be checked. Other temperatures are nearly unchecked, and the cold values can be much lower still, as Si₃N₄'s was at 100 K.", "at_300_k_w_per_m_k": 0.926, "along_x_y_and_z_at_300_k_w_per_m_k": [1.04, 0.927, 0.809], "by_temperature_w_per_m_k": {"100 K": 0.42, "150 K": 0.608, "200 K": 0.745, "250 K": 0.847, "300 K": 0.926, "400 K": 1.04, "500 K": 1.11, "600 K": 1.15}}, "dielectric_response": {"method": "Perturbation theory in r²SCAN+rVV10 by our DFT code, on a shifted 2×2×2 mesh, with the ions' part from the harmonic modes at Γ. One soft mode can dominate that part in a cell.", "known_error": "These weren't themselves checked against measurements. In 356 oxide cells both constants were a median 2% above those of a method in VASP, whose static constant erred by about 25% against measured oxides. That one was 1.6 to 1.8 times too high for five of nine films with much La or Zr, and only 0.4 to 0.6 of the four highest measured constants, those of Nb₂O₅, SrTa₂O₆, LaLuO₃ and a bismuth borate.", "electronic_dielectric_constant": 2.42, "static_dielectric_constant": 4.3, "mean_born_charges_e": {"B": 2.07, "N": -1.91, "O": -1.67, "Si": 3.27}}, "notes_on_the_results": {"caution": ["In this cell, as last relaxed in r²SCAN+rVV10 by our DFT code, boron has only two neighbours within 2 Å at 1 of 12 sites. The learned potential's fast quench often leaves such atoms, which a real glass needn't have. In r²SCAN+rVV10, cells with them typically have a harmonic mode at 1,800 to 2,100 cm⁻¹, which cells without them lack."]}, "run_times": ["r²SCAN+rVV10 relaxation, perturbation theory with a field and Allen–Feldman sums in our DFT code (102 atoms): 405 s on 16 vCPUs (AMD EPYC)."]}